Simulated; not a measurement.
{"formula": "CuScS2", "space_group": "P3m1", "property": "large polarons", "method": {"name": "r²SCAN, by Fröhlich's model and Feynman's solution of it, from the band masses, the Born charges and the vibrations at Γ", "program": "dft", "known_error": "In our tests on six simple semiconductors and halides, the electrons' coupling lay within 20% of the value that follows from measurements in five (listed by Devreese, arXiv:cond-mat/0004497) and was half of it in CuCl (whose measured phonon we took from memory), and holes, edges of d or f bands and compounds of Pb, Bi or Po weren't tested."}, "notes": ["Masses are in electron masses, at the polar phonons' energy from each band edge, and α is the Fröhlich coupling. The model leaves out short-range forces, which can trap a carrier whatever its α.", "The remaining notes are on the crystal's structure and ground state.", "r²SCAN puts Cu's and Ag's filled d levels too high, so such a compound's gap is typically 0.6 to 1.1 eV too narrow, and can close."], "caution": "Some of these results are doubtful; see the notes after them.", "structure": {"cell": {"a": 3.734, "c": 5.998}, "sites": [["Cu", "1a", 0, 0, 0], ["Sc", "1b", "1/3", "2/3", 0.3988], ["S", "1a", 0, 0, 0.6232], ["S", "1c", "2/3", "1/3", 0.1401]], "relaxed_in": "r²SCAN", "starting_structure": "a measured one from the Crystallography Open Database"}, "values": {"electron_frohlich_coupling": 0.9, "electron_polaron_binding_meV": 36, "electron_polaron_mass_m_e": 0.97, "hole_frohlich_coupling": 0.759, "hole_polaron_binding_meV": 30, "hole_polaron_mass_m_e": 0.77, "mean_longitudinal_polar_phonon_meV": 39}, "ground_state": {"method": "r²SCAN", "program": "dft", "energy_above_hull_meV_per_atom": 0, "magnetic_order": "none"}, "notes_on_the_results": {"notes": ["ε∞ is 9.34 and ε₀ is 18.0, and 1/ε∞ − 1/ε₀, as a mean over directions, is 0.0502. The longitudinal polar modes that screen most lie between 34 and 48 meV.", "Electrons, at L: the conductivity mass is 0.80, and α uses ⟨√m⟩² = 0.91. Summed over the polar modes, α is 0.90, and with a mean phonon of 39 meV the length √(ħ/2mω) is 10.3 Å. The polaron is bound by 35.9 meV, and its mass is 0.97. With the band's anisotropy, the coupling is taken to add to the polaron's mass as α = 1.06 would in a round band. By direction and band, the masses run from about 0.52 to 3.3 or more, so one mass stands for them only roughly.", "Holes, at Γ: the conductivity mass is 0.67, and α uses ⟨√m⟩² = 0.67, over 2 bands. Summed over the polar modes, α is 0.76, and with a mean phonon of 39 meV the length √(ħ/2mω) is 12.0 Å. The polaron is bound by 30.2 meV, and its mass is 0.77. By direction and band, the masses run from about 0.40 to 1.6 or more, so one mass stands for them only roughly.", "With so narrow a calculated gap, ε∞ and a light band's mass can be far off, and the polarons' values with them."]}, "run_times": {"this_property": ["r²SCAN DFPT Γ-point phonons, permittivity and Born charges with their ground state (4 atoms, 243 k-points, 400-point k-mesh for the field's response in a reduced basis): 2.0 min on 4 vCPUs (AMD EPYC).", "r²SCAN single point with band energies, 2 runs (4 atoms, 144 k-points): 4 s (bands at 98 k-points) and 4 s (bands at 56 k-points) on 4 vCPUs (AMD EPYC).", "Together these used 8.4 vCPU-minutes."]}}